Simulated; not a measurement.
{"material": "amorphous Hf₆₄Lu₃₆ oxide", "nominal_atomic_percent": {"Hf": 22.7, "Lu": 12.77, "O": 64.54}, "how_its_cells_were_made": "The learned potential PET-MAD-S 1.6 cooled 6 melts of about 100 atoms (starting temperature 4300 to 4500 K) at 97 to 280 K/ps, with its pressure corrected to DFT's, to 45% of their starting temperature, and then to 300 K in a few ps. VASP, in r²SCAN+rVV10 without spin, then relaxed each glass's atoms and volume at 0 K. Springs kept the hot anions from pairing. So fast a quench leaves more disorder than a real glass has, and the composition may really crystallise or unmix.", "cell": "Number 2 of 6. One cell's values scatter about the glass's.", "atoms_in_the_cell": {"Hf": 22, "Lu": 12, "O": 62}, "structure": {"method": "A learned potential's quench, last relaxed in r²SCAN+rVV10 by our DFT code.", "cubic_cell_side_angstrom": 10.936, "positions_angstrom": {"Hf": [[6.6, 5.5, 3.94], [6.57, 4.21, 7.04], [0.18, 2.2, 1.41], [9.59, 5.48, 1.54], [1.1, 6.15, 3.69], [5.1, 7.26, 9.35], [8.17, 10.03, 8.86], [1.87, 10.2, 1.73], [8.42, 10.91, 1.7], [7.69, 8.17, 0.34], [2.78, 1.54, 10.12], [8.29, 2.68, 10.29], [8.42, 5.91, 9.25], [3.4, 4.13, 7.32], [10.53, 0.49, 4.09], [3.59, 9.78, 8.01], [4.18, 7.11, 1.84], [0.66, 3.97, 8.95], [3.99, 3.47, 4.18], [5.92, 1.04, 7.87], [4.94, 9.95, 0.35], [0.75, 3.22, 5.1]], "Lu": [[0.29, 10.29, 9.76], [2.82, 0.5, 5.28], [5.49, 4.3, 10.18], [5.08, 2.06, 1.71], [7.6, 2.35, 4.55], [9.07, 7.98, 3.99], [0.3, 9.13, 6.49], [10.72, 5.94, 6.52], [9.73, 1.71, 7.15], [7.21, 8.0, 6.69], [0.51, 7.23, 10.15], [2.48, 4.59, 0.84]], "O": [[3.57, 0.5, 0.94], [0.81, 2.15, 3.31], [7.64, 4.44, 5.35], [10.09, 2.43, 9.18], [6.45, 9.21, 9.98], [2.27, 6.46, 2.04], [5.82, 8.17, 1.19], [2.38, 2.88, 8.55], [4.62, 5.45, 8.46], [9.96, 9.7, 4.81], [0.96, 8.96, 0.44], [7.45, 4.03, 8.93], [8.27, 8.94, 2.15], [8.36, 8.01, 8.86], [4.79, 6.03, 3.35], [10.83, 3.56, 6.97], [0.24, 4.31, 1.84], [10.65, 4.93, 4.63], [4.27, 5.92, 0.22], [9.13, 4.5, 10.76], [0.65, 0.96, 5.88], [6.39, 0.18, 1.25], [7.2, 6.07, 7.56], [9.37, 7.6, 6.23], [5.07, 8.24, 7.64], [1.53, 5.46, 10.08], [1.77, 5.18, 7.35], [0.62, 8.5, 8.55], [3.78, 8.65, 9.91], [2.2, 4.57, 4.3], [6.64, 3.0, 0.46], [4.0, 2.99, 10.8], [4.68, 0.3, 9.44], [3.56, 3.49, 2.27], [7.04, 10.22, 7.24], [10.43, 6.92, 2.7], [7.31, 2.16, 6.67], [6.06, 3.44, 3.43], [1.3, 3.0, 10.81], [2.4, 9.59, 6.47], [9.68, 2.26, 4.96], [7.54, 1.06, 9.23], [2.12, 0.02, 8.9], [9.4, 6.96, 0.1], [0.95, 7.32, 5.26], [8.34, 0.62, 3.55], [1.61, 10.48, 3.68], [9.92, 10.61, 7.98], [7.1, 7.32, 4.68], [7.89, 5.66, 2.47], [9.16, 1.94, 1.04], [2.76, 2.72, 5.81], [4.92, 4.49, 5.82], [4.43, 0.25, 6.8], [8.98, 9.98, 10.77], [4.26, 1.5, 3.91], [10.3, 5.69, 8.63], [6.76, 6.41, 10.37], [3.54, 9.06, 1.78], [1.2, 0.7, 0.34], [5.17, 2.94, 8.07], [10.53, 0.11, 2.08]]}}, "density": {"method": "The volume that VASP's r²SCAN+rVV10 gave after the learned potential's quench.", "known_error": "It was 4% from the measured density (root mean square) in 45 oxide glasses and dense films.", "g_per_cm3": 8.91}, "thermal_conductivity": {"method": "Calculated by the harmonic theory of Allen and Feldman, in r²SCAN+rVV10 without spin, by our plane-wave PAW DFT code. That relaxed the cell's atoms again at its volume, to 0.003 eV/Å, and found its force constants by perturbation theory, at 500 eV and Γ. They were interpolated to 4×4×4 wavevectors, with the long-ranged forces of the Born charges. A mode's diffusivity sums its couplings to the others by the heat flux, and we gave that sum's delta function a Gaussian's standard deviation of 1.1 meV, which is four spacings of the lower half of the modes. The modes have Bose–Einstein statistics, and the structure is frozen at every temperature. Anharmonicity, the long free paths of sound waves, any electrons' heat and a film's interfaces are left out.", "known_error": "It usually reads low, and it failed its check on films. For about 55 bulk oxide glasses at room temperature, it gave a median 0.8 of the measured value, and 0.65 to 1.1 for eight in ten. About a quarter of those were measured as diffusivities, which we multiplied by our own heat capacities. For 19 oxide and nitride films the median was 0.8 too, but that range was 0.5 to 1.6, and it predicted the changes between one laboratory's films no better than assuming none. In–Zn and In–Ga–Zn oxides read 0.45 to 0.75, and no oxide of Hf or Zr could be checked. Other temperatures are nearly unchecked, and the cold values can be much lower still, as Si₃N₄'s was at 100 K.", "at_300_k_w_per_m_k": 0.708, "along_x_y_and_z_at_300_k_w_per_m_k": [0.689, 0.721, 0.713], "by_temperature_w_per_m_k": {"100 K": 0.361, "150 K": 0.489, "200 K": 0.587, "250 K": 0.657, "300 K": 0.708, "400 K": 0.771, "500 K": 0.805, "600 K": 0.826}}, "dielectric_response": {"method": "Perturbation theory in r²SCAN+rVV10 by our DFT code, on a shifted 2×2×2 mesh, with the ions' part from the harmonic modes at Γ. One soft mode can dominate that part in a cell.", "known_error": "These weren't themselves checked against measurements. In 356 oxide cells both constants were a median 2% above those of a method in VASP, whose static constant erred by about 25% against measured oxides. That one was 1.6 to 1.8 times too high for five of nine films with much La or Zr, and only 0.4 to 0.6 of the four highest measured constants, those of Nb₂O₅, SrTa₂O₆, LaLuO₃ and a bismuth borate.", "electronic_dielectric_constant": 3.99, "static_dielectric_constant": 16.1, "mean_born_charges_e": {"Hf": 4.77, "Lu": 3.71, "O": -2.41}}, "notes_on_the_results": {"remarks": ["1 of the 6 melts showed Bragg peaks at first, and ended amorphous only when cooled again, faster."]}, "run_times": ["r²SCAN+rVV10 relaxation, perturbation theory with a field and Allen–Feldman sums in our DFT code (96 atoms): 979 s on 16 vCPUs (AMD EPYC)."]}